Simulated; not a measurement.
{"formula": "Li3NbO4", "space_group": "I-43m", "property": "point defect", "of": {"defect": "Ti on Nb's site"}, "method": {"name": "HSE06 supercell at one k-point, with the atoms relaxed from where r²SCAN left them after a search in PBEsol, and corrected for its size, with r²SCAN's changes of energy in a larger supercell of 256 atoms", "program": "VASP 6.6.1, with our DFT code for the band gap and the permittivities, and pydefect 0.10.1 for the correction", "known_error": "Only two deep acceptors' levels were checked, which were 0.06 and 0.13 eV deeper than measured; those tests had no larger supercell and no relaxation in the hybrid."}, "notes": ["Where Ti has a partly filled d or f shell, its levels are less sure, since its starting structures and spins come from semilocal functionals, and a hybrid too can misplace such a shell.", "This Ti has no valence electron left to give once the defect's charge is −1, so at +1 the further holes are on the host's atoms. Only the nearest neighbours are listed, so longer bonds may be left out.", "The remaining notes are on the crystal's structure and ground state.", "In a wide-gap oxide of Ti, V, Nb, Ta, Mo or W, the gap in r²SCAN is typically 0 to 15% below the measured edge of absorption, by our tests."], "caution": "Some of these results are doubtful; see the notes after them.", "values": {"host_band_gap_eV": 5.64, "stable_charges": [2, 1, -1], "further_charges_may_be_stable": true, "transition_levels": [{"charges": "+2/+1", "above_valence_band_eV": 0.92, "below_conduction_band_eV": 4.72}, {"charges": "+1/-1", "above_valence_band_eV": 1.35, "below_conduction_band_eV": 4.3}]}, "structure": {"cell": {"a": 8.397}, "sites": [["Li", "24g", 0.1211, 0.1211, 0.3937], ["Nb", "8c", 0.3594, 0.3594, 0.3594], ["O", "8c", 0.1134, 0.1134, 0.1134], ["O", "24g", 0.123, 0.123, 0.6372]], "relaxed_in": "r²SCAN", "starting_structure": "a measured one from the Crystallography Open Database"}, "ground_state": {"method": "r²SCAN", "program": "our DFT code", "energy_above_hull_meV_per_atom": 0, "magnetic_order": "none"}, "notes_on_the_results": {"notes": ["Charges from +3 to −1 were calculated, in a supercell of 128 atoms whose images lie 11.9 Å apart. There, at one mean-value k-point, away from Γ, VASP relaxed 26 defect structures with PBEsol, and then, with r²SCAN, the best at each charge that the defect held. A relaxation stops, often at its first step in the second functional, once it is predicted to gain under 4 meV more in the first or 8 meV in the second, and that gain is counted. One that runs out of steps may have up to 50 meV left. The size correction (after Kumagai and Oba) uses a static permittivity of 17.3.", "VASP then relaxed the perfect cell and five of the defect's structures in HSE06, on the same lattice. The perfect cell's atoms moved by up to 0.02 Å, which gained 0.21 eV, and the defect's structures were given the same moves beforehand. The valence-band top is the perfect cell's highest level, moved by r²SCAN's step from its k-point to the true top. The gap of 5.64 eV is HSE06's by our DFT code on r²SCAN's structure, plus the 0.13 eV by which relaxing widened it at the cell's k-point.", "With r²SCAN, VASP also relaxed the states that are stable or nearly so in a larger supercell, of 256 atoms whose images lie 14.5 Å apart, and corrected them likewise. That changed their energies by −0.06 eV at +2, −0.02 eV at +1, +0.01 eV at 0 and +0.02 eV at −1. HSE06 wasn't run in that cell, and its energies at those charges are given the same changes.", "As the Fermi level rises through the gap, the defect's charge goes from +2 to +1, then −1. (+2/+1) lies 0.92 eV above the valence-band top and 4.72 eV below the conduction-band bottom. (+1/−1) lies 1.35 eV above the valence-band top and 4.30 eV below the conduction-band bottom. It takes more than one electron at once (negative U), and there the charge 0 lies 0.27 eV higher.", "Counting from the valence-band top, the study from r²SCAN's energies, in HSE06's gap of 5.51 eV on r²SCAN's structure, has (+2/+1) at 0.85 eV; (+1/−1) at 1.20 eV.", "At a charge of −1, it has 6 O at 1.83 to 2.17 Å, where Nb had 6 O at 1.86 to 2.15 Å. At a charge of +1, it has 6 O at 1.77 to 2.24 Å, where Nb had 6 O at 1.86 to 2.15 Å, and lies 0.4 Å off the site, and two O have formed a bond of 1.50 Å. At a charge of +2, with one unpaired electron and 92% of the atoms' spin on two O, it has 6 O at 1.78 to 2.11 Å, where Nb had 6 O at 1.86 to 2.15 Å, and lies 0.5 Å off the site, and 2 O atoms have moved 0.8 Å off their sites, and two O have formed a bond of 1.33 Å.", "At a charge of +3 the run of a structure that isn't among the stable ones in r²SCAN didn't finish soundly, and is left out.", "The defect's own relaxation in HSE06 gained 0.04 eV at +2, 0.03 eV at +1, 0.12 eV at 0 and 0.00 eV at −1.", "The following capture's numbers are only for information, and aren't settled, since one of its two states isn't counted as stable. At a charge of 0 the defect can capture an electron from the conduction-band bottom, which frees 4.57 eV. The atoms then move, by 2.0 amu^½ Å in mass-weighted distance, and give 1.62 eV to phonons, so the emission peaks at 2.95 eV. Of that relaxation, 0.40 eV is the correction for the cell's size, mostly for the ions' polarisation beyond it. The motion and its forces are only those within the cell. By the forces that set off that motion, the phonons' mean energy is 66 meV, and so the Huang–Rhys factor is 25. That makes the band 0.77 eV wide at half its height in the cold, and 0.83 eV at 300 K. The two states' parabolas cross 1.3 eV up, which is the classical barrier to capture without light. Any error in HSE06's gap passes into these energies. This capture is at the level (0/−1), 1.07 eV above the valence-band top and 4.57 eV below the conduction-band bottom. That isn't among the levels above, since the state at a charge of 0 misses being stable by 0.27 eV where it comes nearest. In that state, with one unpaired electron and 74% of the atoms' spin on one O, it has 6 O at 1.80 to 2.18 Å, where Nb had 6 O at 1.86 to 2.15 Å.", "In the study in r²SCAN, the last hole at a charge of +2 is bound hardly more deeply, if at all, than one that traps itself in the perfect crystal, which gains 0.74 eV with its self-interaction avoided. So it may belong or pass to the host, and that charge may not be stable. In such a compound of Nb, HSE06's gap may be too wide as well as too narrow, and the levels' depths err with it."]}, "run_times": {"this_property": ["Our DFT code, r²SCAN single point (32 atoms, 32 k-points): 11 s on 4 vCPUs (AMD EPYC).", "Our DFT code, HSE06 single point with band energies (32 atoms, 3×3×3 k-mesh, bands at 3 k-points): 59 s on 16 vCPUs (AMD EPYC).", "Our DFT code, r²SCAN single point with band energies (32 atoms, 4×4×4 k-mesh, bands at 4 k-points): 7 s on 4 vCPUs (AMD EPYC).", "Our DFT code, r²SCAN DFPT Γ-point phonons, permittivity and Born charges with their ground state (32 atoms, 32 k-points, further k-points of its own for the field's response): 29 s on 16 vCPUs (AMD EPYC).", "pydefect, finite-size charge corrections, 35 runs: 2 to 4 s each on 4 vCPUs (AMD EPYC), summing to 88 s.", "Its runs, timed or not, include those on the perfect crystal, and the semilocal search for the defect's structures."]}}